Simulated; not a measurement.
{"formula": "Ba3Fe2ZrO8", "space_group": "P-3m1", "property": "refractive index and optical absorption", "method": {"name": "r²SCAN+U by independent particles, moved to HSE06's gap, without excitons, local fields, phonons or spin–orbit coupling", "program": "dft", "known_error": "We have no test on magnets, and in our tests on 54 other crystals with direct gaps over 1.2 eV, it missed the refractive index measured below the gap by 3% on average."}, "notes": ["In a magnet one shift for all transitions is crude, and those within an ion's own shell, which colour many such crystals, are missing.", "The onsets share the error of HSE06's gap. In our tests on 44 magnetic insulators of 3d metals, HSE06 missed the measured gap, mostly an edge of absorption, by 0.7 eV on average, and was usually too wide.", "Coordinates of k are in the reciprocal axes of the conventional cell.", "The remaining notes are on the crystal's structure and ground state.", "In our tests on oxides, the gap in r²SCAN with a U missed measured ones by 0.5 eV on average, and was about as often too wide as too narrow.", "r²SCAN+U can choose the wrong magnetic order, or give one to a crystal that really has none."], "values": {"refractive_index_at_long_wavelengths": 1.98, "electronic_permittivity": 3.92, "refractive_index_at_589_nm": 2.03, "refractive_index_at_589_nm_by_polarisation": {"across c": 1.98, "along c": 2.13}, "birefringence_at_long_wavelengths": 0.13, "birefringence_at_589_nm": 0.145, "abbe_number": 26, "onset_of_direct_absorption_at_1_per_μm_eV": 4.22, "onset_above_band_gap_eV": 0.12, "onset_of_direct_absorption_at_10_per_μm_eV": 4.78, "direct_absorption_at_589_nm_per_μm": 0, "efficiency_of_an_ideal_solar_cell_0.5_μm_thick_by_direct_absorption_percent": 0.0}, "structure": {"cell": {"a": 5.882, "c": 7.485}, "sites": [["Ba", "1a", 0, 0, 0], ["Ba", "2d", "1/3", "2/3", 0.341], ["Fe", "2d", "1/3", "2/3", 0.7795], ["Zr", "1b", 0, 0, 0.5], ["O", "2d", "1/3", "2/3", 0.0184], ["O", "6i", 0.1642, 0.8358, 0.6689]], "relaxed_in": "r²SCAN+U (U = 2.5 eV on Fe)", "starting_structure": "a calculated one from the Alexandria database"}, "ground_state": {"method": "r²SCAN+U", "program": "dft", "energy_above_hull_meV_per_atom": 62, "magnetic_order": "antiferromagnetic"}, "notes_on_the_results": {"notes": ["Every transition is moved up by 1.07 eV, which makes the least direct gap 4.22 eV, as in HSE06. The band gap in HSE06 is 4.10 eV, and without phonons nothing is absorbed between the two.", "The transition across r²SCAN+U's least direct gap, at a point near k = (0.07, 0.15, 0.03), is weak: its Kane energy 2|p|²/m is 0.04 eV, as a mean over polarisations (0.03 across c and 0.07 along c). The first transition at that point whose mean Kane energy is 1 eV or more lies 2.25 eV higher.", "Up to 11 eV, the mean ε₂, smoothed by 0.1 eV, has 5 peaks, of which the lowest in energy and the most prominent are 2.6 at 5.1 eV, 4.5 at 5.7 eV, 3.8 at 7.2 eV and 4.2 at 8.1 eV."]}, "run_times": {"this_property": ["HSE06 single point with band energies (14 atoms, 36 k-points, bands at 4 k-points, spin-polarised): 57 s on 16 vCPUs (AMD EPYC).", "r²SCAN+U single point with independent-particle optics (14 atoms, 240 k-points, 138 bands, k·p interpolation between the k-points, spin-polarised): 53 s on 16 vCPUs (AMD EPYC).", "r²SCAN+U single point with independent-particle optics (14 atoms, 240 k-points, 1 k-point for the optics, 54 empty bands, spin-polarised): 40 s on 16 vCPUs (AMD EPYC).", "Together these used 40 vCPU-minutes."]}}